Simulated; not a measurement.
{"formula": "CoCuSb2", "space_group": "P-3m1", "property": "optical response and colour of a metal", "method": {"name": "r²SCAN", "program": "dft", "known_error": "In our tests on 21 metals, its reflectance near 633 nm missed the measured one by 4 percentage points in the median, but by 19 to 28 in copper, TiN and AuAl₂, and in an earlier test by 38 in VN."}, "notes": ["The spectrum is that of independent particles, without local fields or spin–orbit coupling. The free electrons' damping isn't calculated, but taken as 0.1 eV. The transitions between bands are smeared by 0.1 eV, and their lifetimes, which would smooth peaks and dips, are left out.", "A reflectance is a flat surface's at normal incidence, and the colour is that of its mirror reflection in daylight. They and ε are means over polarisations. The film is free-standing and has that mean ε, and the sunlight is AM1.5G. The sphere is far smaller than the wavelength, and a value for a range is a mean over photon energy.", "r²SCAN puts the filled d bands of Cu too high, so any transitions from them begin too low, in a true metal by some tenths of an eV. These are the figures of the magnetic order that is given, and can change much with that order. The plasma energy and colour can be far off if the moments are false.", "The lowest plasmon is taken as the first energy at which ε₁ rises through zero with an ε₂ under 2, or under 5 if that zero is sharp. The strongest peak of energy loss can lie far higher. Over 8 eV ε₁ often grazes zero, so the plasmon can be many eV wide, and another zero could have counted. Its energy hasn't been tested against measurement.", "The remaining notes are on the crystal's structure and ground state.", "r²SCAN puts the magnetic metals Cr, Fe and Co too low in energy beside many of their compounds, so one that has been made can seem unstable, most of all where that element is among its competing phases."], "caution": "The crystal's structure or ground state is in some doubt; see the notes after the results.", "structure": {"cell": {"a": 4.003, "c": 5.143}, "sites": [["Co", "1a", 0, 0, 0], ["Cu", "1b", 0, 0, 0.5], ["Sb", "2d", "1/3", "2/3", 0.2203]], "relaxed_in": "r²SCAN", "starting_structure": "a calculated one, made by putting other elements into a structure from the Materials Project or the Crystallography Open Database and relaxing it with the learned potential PET-OMat"}, "values": {"unscreened_plasma_energy_of_free_electrons_eV": 5.39, "least_unscreened_plasma_energy_over_polarisations_eV": 4.21, "polarisation_of_plasmon_and_onset": "across c", "lowest_plasmon_eV": 16.96, "interband_onset_eV": null, "reflectance_percent": {"450 nm": 49, "550 nm": 53, "633 nm": 59, "650 nm": 60}, "permittivity_at_633_nm": {"ε1": -5.0, "ε2": 21}, "interband_ε2": {"0.5 eV": 48, "0.75 eV": 31, "1 eV": 27, "1.25 eV": 22, "1.5 eV": 25, "2 eV": 20, "3 eV": 15, "5 eV": 8.5}, "plasmonic_quality_−ε1/ε2_at_633_nm": 0.24, "colour_CIELAB": {"L*": 78, "a*": 4, "b*": 5, "C*": 6}, "sunlight_absorbed_by_an_opaque_piece_percent": 40, "daylight_through_a_10_nm_film_percent": 26, "width_of_hyperbolic_range_eV": 0.0, "absorption_of_a_small_sphere_in_water_um2_per_um3": {"400 to 700 nm": 15, "700 to 1350 nm": 5.0}, "mean_interband_ε2_from_800_to_2500_nm": 29}, "ground_state": {"method": "r²SCAN", "program": "dft", "energy_above_hull_meV_per_atom": 91, "magnetic_order": "ferromagnetic", "kind_of_order_is_decided_in_this_method": false}, "notes_on_the_results": {"notes": ["The free electrons' plasma energy is 5.39 eV (5.9 across c and 4.2 along c). The plasmon is given for light polarised across c, where the crystal conducts best. That polarisation's ε₁ first rises through zero at 3.17 eV, but with an ε₂ of 14 that is too damped to count as a plasmon. The lowest zero that is sharp, or has little loss, is the plasmon at 16.96 eV.", "For light polarised across c, the ε₂ of the transitions between bands is already over 1 at 0.3 eV, the lowest energy that is looked at, so no onset is given. A clear window, in which it stays under 1 just above the plasmon, is looked for only where the plasmon lies under 5 eV.", "At 633 nm, depending on the polarisation, it reflects 62% across c and 54% along c, a contrast of 8 points.", "The absorption of a small sphere of it in water has no strong, clear peak between 0.5 and 5 eV, but rises to 63 μm² per μm³ by 5 eV. The sphere's plasmon needs ε₁ near −3.5 and a small ε₂.", "From 2.10 eV to 3.17 eV, ε₁ is negative for one polarisation and positive for another, and that is the widest of several such stretches. But to count as hyperbolic it has to be larger in size than ε₂ in both, and no such range is 0.05 eV wide. Within that stretch it comes nearest at 2.36 eV, where ε is −2.8 + 16i across c and 2.5 + 14i along c.", "The remaining notes are on the crystal's structure and ground state.", "The magnetic order is undecided, since the lowest states are too close to rank with confidence. DFT often gives a metal weak moments that the real one lacks, so this one's may not be real."]}, "run_times": {"this_property": ["r²SCAN single point with independent-particle optics (4 atoms, 3,757 k-points, 61 bands, k·p interpolation between the k-points, spin-polarised): 49 s on 16 vCPUs (AMD EPYC)."]}}